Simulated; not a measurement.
{"formula": "MnH2Br4", "space_group": "P-1", "property": "Bader charges", "method": {"name": "r²SCAN+U+rVV10 (U = 1.7 eV on Mn), with Bader's analysis of the density", "program": "our DFT code", "known_error": "In our tests on over 100 crystals, our DFT code's and VASP's mean charges of an element differed by 0.01 e in the median, and by about 0.3 e at most, in perchlorates, where our DFT code's match a calculation with all the electrons."}, "notes": ["Sites are numbered by element in the order of the structure's list, and are given only where an element's atoms differ by 0.05 e or more.", "A Bader charge is not an oxidation state: in a salt it's usually smaller, and in an alloy it also counts how the atoms share the space.", "Our own script averages the atoms' charges, and gives any maximum of the density on a bond between two like atoms of a non-metal or metalloid to those atoms.", "The remaining notes are on the crystal's structure and ground state.", "In our tests on five chlorides and bromides, the gap in r²SCAN with a U was up to 1.5 eV too narrow.", "r²SCAN+U+rVV10 can choose the wrong magnetic order, or give one to a crystal that really has none."], "caution": "The crystal's structure or ground state is in some doubt; see the notes after the results.", "values": {"mean_charges_e": {"Mn": 1.36, "H": 0.23, "Br": -0.45}, "charges_of_unlike_sites_e": {"Br1": -0.25, "Br2": -0.66}, "mean_basin_volumes_Å3": {"Mn": 12.4, "H": 4.7, "Br": 35.5}}, "structure": {"cell": {"a": 3.855, "b": 6.179, "c": 6.91, "alpha": 87.5, "beta": 89.78, "gamma": 94.03}, "sites": [["Mn", "1a", 0, 0, 0], ["H", "2i", 0.2134, 0.4416, 0.2512], ["Br", "2i", -0.0014, 0.2524, 0.3292], ["Br", "2i", 0.5265, 0.2376, 0.8346]], "relaxed_in": "r²SCAN+U+rVV10 (U = 1.7 eV on Mn)", "starting_structure": "a calculated one from the Alexandria database"}, "ground_state": {"method": "r²SCAN+U+rVV10", "program": "our DFT code", "energy_above_hull_meV_per_atom": 29, "magnetic_order": "antiferromagnetic"}, "notes_on_the_results": {"notes": ["The remaining notes are on the crystal's structure and ground state.", "The crystal's relaxation moved far from the starting structure."]}, "run_times": {"this_property": ["Our DFT code, r²SCAN+U+rVV10 single point with Bader charges (14 atoms, 126 k-points, spin-polarised): 57 s on 16 vCPUs (Intel Xeon)."]}}